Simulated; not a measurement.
{"formula": "ZnSnGe2O6", "space_group": "C2/c", "property": "relaxed structure and formation energy", "method": {"name": "r²SCAN", "program": "dft", "known_error": "On oxides and halides in our tests, it missed measured formation enthalpies by 0.07 eV per atom and volumes by 1% on average. Its competing phases and elements may have used any of our builds. Put on one zero, their energies agreed within 0.13 meV per atom in nine of ten, but about one magnetic run in fifty ended in another state."}, "notes": ["A learned potential took the relaxation's first steps, and DFT finished it. No distortion of lower symmetry was looked for, except any that an order of spins or orbitals brings, so the crystal may be unstable against one.", "The values with spin–orbit coupling rest on a further run, with no atom moved. All the others leave it out.", "The hull is built from a list of measured and predicted phases of these elements, in the same method. Most of those were relaxed by a learned potential and then loosely by DFT, which in a few left the potential's cell as it was.", "A label such as O1 counts that element's sites, in the structure's order.", "The formation energy is relative to hcp Zn, grey Sn, diamond Ge and O₂ molecules.", "The gap in r²SCAN is typically 20 to 30% too narrow, by our tests."], "caution": "Some of these results are doubtful; see the notes after them.", "structure": {"cell": {"a": 10.975, "b": 10.088, "c": 5.618, "beta": 109.67}, "sites": [["Zn", "4e", 0, 0.2184, 0.25], ["Sn", "4e", 0, 0.6465, 0.25], ["Ge", "8f", 0.2248, 0.0963, 0.7035], ["O", "8f", 0.0856, 0.1956, 0.61], ["O", "8f", 0.1366, 0.3129, 0.1521], ["O", "8f", 0.211, 0.0338, 0.4006]], "relaxed_in": "r²SCAN", "before_relaxation": {"source": "a calculated one from the Alexandria database", "space_group": "C2/c", "cell": {"a": 11.058, "b": 10.402, "c": 5.713, "beta": 109.82}, "sites": [["Zn", "4e", 0, 0.2212, 0.25], ["Sn", "4e", 0, 0.6504, 0.25], ["Ge", "8f", 0.2235, 0.0928, 0.6946], ["O", "8f", 0.0845, 0.1921, 0.6074], ["O", "8f", 0.1351, 0.3221, 0.1587], ["O", "8f", 0.2086, 0.0365, 0.3879]]}}, "values": {"formation_energy_eV_per_atom": -1.614, "energy_above_hull_meV_per_atom": 106, "cohesive_energy_eV_per_atom": 4.57, "band_gap_eV": 2.65, "gap_is_direct": false, "least_direct_gap_eV": 2.73, "density_g_per_cm3": 4.82, "volume_Å3_per_atom": 14.64, "magnetic_order": "none", "formation_energy_with_spin_orbit_eV_per_atom": -1.61, "band_gap_with_spin_orbit_eV": 2.64, "least_direct_gap_with_spin_orbit_eV": 2.73, "dimensions_of_bonding": 3, "is_polar": false, "nearest_neighbours_Å": {"Ge–O": 1.73, "Zn–O": 1.94, "Sn–O": 2.13}, "neighbours": {"Zn": "4 O (2 at 1.94 and 2 at 2.00 Å) [ZnO₄, with angles of 85, 101, 123 and 166°]", "Sn": "4 O (2 at 2.13 and 2 at 2.29 Å) [SnO₄, all to one side, with angles of 74, 83, 90 and 159°]", "Ge": "4 O at 1.73 to 1.77 Å [GeO₄ tetrahedron, angles 98 to 115°]", "O1": "1 Ge at 1.75 Å, 1 Zn at 1.94 Å and 1 Sn at 2.13 Å", "O2": "1 Ge at 1.73 Å, 1 Zn at 2.00 Å (Ge–O–Zn 138°) and 1 Sn at 2.29 Å", "O3": "2 Ge at 1.76 and 1.77 Å (151° apart)"}, "shortest_distances_of_other_pairs_Å": {"Zn–Sn": 3.12, "Zn–Ge": 3.14, "Ge–Ge": 3.42, "Sn–Ge": 3.54}, "lowest_mixture_of_other_formulas": [{"formula": "Zn2GeO4", "space_group": "P4_122", "share_of_atoms": 0.35, "formation_energy_eV_per_atom": -1.753, "structure_is_from": "Alexandria"}, {"formula": "GeO2", "space_group": "P4_2/mnm", "share_of_atoms": 0.3, "formation_energy_eV_per_atom": -1.818, "structure_is_from": "the Materials Project"}, {"formula": "SnO2", "space_group": "P4_2/mnm", "share_of_atoms": 0.3, "formation_energy_eV_per_atom": -1.869, "structure_is_from": "the Materials Project"}, {"formula": "Ge", "share_of_atoms": 0.05}], "energy_above_that_mixture_meV_per_atom": 106}, "notes_on_the_results": {"notes": ["Through its 4 O, Zn shares edges with 2 Sn, and corners with 4 Ge. Through its 4 O, Sn shares edges with 2 Zn, and corners with 4 Ge. Through its 4 O, Ge shares corners with 2 Zn, 2 Sn and 2 Ge (Ge–O–Ge 151°).", "The Zn₂GeO₄ in the mixture lies 8 meV per atom below a measured form, which is in space group R-3 (COD 9014631).", "Learned potentials relaxed some other structures of this formula and put them higher, and DFT didn't calculate them, so one may still be lower.", "No moments survive from a start with parallel spins.", "The band gap is indirect, from Γ to a point near k = (0.63, 0, −0.02). The least direct gap lies at a point near k = (0.51, 0, −0.01). Here k is in the reciprocal axes of the conventional cell."]}, "run_times": {"relaxation_and_ground_state": ["The learned potential PET-MAD, first guess at the structure, which DFT may not use (20 atoms): 18 s on 4 vCPUs (AMD EPYC).", "r²SCAN single point, 2 runs (20 atoms): 12 s (24 k-points) and 22 s (36 k-points, spin-polarised) on 4 vCPUs (AMD EPYC).", "r²SCAN single point (20 atoms, 120 k-points): 8 s on 16 vCPUs (AMD EPYC).", "r²SCAN relaxation (20 atoms, 36 k-points, 6 steps): 10 s on 16 vCPUs (AMD EPYC).", "r²SCAN single point with band energies, 3 runs (20 atoms, 36 k-points): from 7 s (bands at 34 k-points) to 10 s (bands at 91 k-points) on 16 vCPUs (AMD EPYC), summing to 25 s.", "r²SCAN+SOC single point with band energies (20 atoms, 24 k-points, bands at 13 k-points): 13 s on 16 vCPUs (AMD EPYC).", "Together these used 18 vCPU-minutes."]}}